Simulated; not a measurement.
{"formula": "Mg3CdTe4", "space_group": "P-43m", "property": "a dopant's or impurity's charge states, levels and formation energy", "of": {"defect": "B on Te's site"}, "series": ["Guests on Te's site in Mg3CdTe4 (P-43m)", "B on Te's site in different crystals"], "results": {"r²SCAN+rVV10": {"method": {"name": "r²SCAN+rVV10 supercell at one k-point, searched from several starting structures in PBEsol, with more supplied afterwards, corrected for its size, and set against HSE06's band edges, with the energies of the states that are stable or nearly so from a larger supercell of 96 atoms", "program": "VASP 6.6.1 for the supercells and the alignment of the band edges, and our DFT code for the host's permittivities, gap in HSE06 and competing phases, with our own scripts for the search, the relaxations and the size correction", "known_error": "As it's run here, against 16 measured levels of s and p elements on a site (12 in Si or Ge), this method was 0.09 eV off on average, or 7% of the gap (34% at worst), where guessing mid-gap is 31% off. That passed our mark. It gave no value for 2 more. The tests of the method as it's run here weren't blind: the calculation, and our rules for which values count, were refined after results on those cases had been seen, though nothing was fitted to them. Formation energies were checked only for 8 interstitial 3d metals in Si, and were 0.43 eV (16%) from measured ones on average, and mostly too low.", "formation_energies": "They are VASP's, all raised by 0.01 eV, which is our DFT code's difference from it on single points at a charge of −1, each with its own elements. That is because VASP's PAW files here are lighter."}, "values": {"host_band_gap_in_HSE06_eV": 2.75, "stable_charges": [5, 3, 2, 0, -1, -2], "further_charges_may_be_stable": true, "transition_levels": [{"charges": "+5/+3", "above_valence_band_eV": 0.2, "below_conduction_band_eV": 2.56}, {"charges": "+3/+2", "above_valence_band_eV": 0.51, "below_conduction_band_eV": 2.24}, {"charges": "+2/0", "above_valence_band_eV": 0.67, "below_conduction_band_eV": 2.08}, {"charges": "0/-1", "above_valence_band_eV": 1.34, "below_conduction_band_eV": 1.42}, {"charges": "-1/-2", "above_valence_band_eV": 2.33, "below_conduction_band_eV": 0.42}], "formation_energy_with_fermi_level_at_valence_band_top_eV": {"+5": 2.75, "+4": 3.13, "+3": 3.14, "+2": 3.65, "+1": 4.39, "0": 4.99, "-1": 6.32, "-2": 8.65, "-3": 11.89}, "formation_energy_with_fermi_level_in_mid_gap_eV": 4.95, "growth_for_these_energies": {"favours_the_defect": "most", "chemical_potentials_from_elements_at_0_K_eV": {"B": -0.04, "Te": -1.03}, "in_equilibrium_with": ["elemental Cd", "solid MgB₇ from the Materials Project", "solid CdTe from the Materials Project", "solid MgTe from the Materials Project"]}, "unpaired_electrons": {"+5": 0, "+3": 0, "+2": 1, "0": 3, "-1": 2, "-2": 1}}, "bader_charges": {"method": "Bader's partition of r²SCAN+rVV10's density in our DFT code, on VASP's structures and spins, in units of e. They are usually much smaller than formal charges.", "by_the_cell's_charge": {"+5": {"guest": 0.13, "atom_that_it_replaces": -1.36, "nearest_neighbours": [{"element": "Te", "count": 4, "mean_charge": -0.86, "in_the_perfect_crystal": -1.36}]}, "+3": {"guest": -0.05, "atom_that_it_replaces": -1.36, "nearest_neighbours": [{"element": "Cd", "count": 1, "mean_charge": 0.54, "in_the_perfect_crystal": 0.62}, {"element": "Te", "count": 2, "mean_charge": -0.88, "in_the_perfect_crystal": -1.36}]}, "+2": {"guest": -0.88, "atom_that_it_replaces": -1.36, "nearest_neighbours": [{"element": "Mg", "count": 2, "mean_charge": 1.59, "in_the_perfect_crystal": 1.6}, {"element": "Te", "count": 2, "mean_charge": -1.07, "in_the_perfect_crystal": -1.36}]}, "0": {"guest": -1.35, "atom_that_it_replaces": -1.36, "nearest_neighbours": [{"element": "Mg", "count": 3, "mean_charge": 1.59, "in_the_perfect_crystal": 1.6}, {"element": "Cd", "count": 1, "mean_charge": 0.58, "in_the_perfect_crystal": 0.62}]}, "−1": {"guest": -1.63, "atom_that_it_replaces": -1.36, "nearest_neighbours": [{"element": "Mg", "count": 3, "mean_charge": 1.58, "in_the_perfect_crystal": 1.6}, {"element": "Cd", "count": 1, "mean_charge": 0.44, "in_the_perfect_crystal": 0.62}]}, "−2": {"guest": -2.01, "atom_that_it_replaces": -1.36, "nearest_neighbours": [{"element": "Mg", "count": 3, "mean_charge": 1.55, "in_the_perfect_crystal": 1.6}, {"element": "Cd", "count": 1, "mean_charge": 0.37, "in_the_perfect_crystal": 0.62}]}}}, "second_code": {"method": "Our DFT code repeated the stable states in r²SCAN+rVV10 as single points on VASP's structures and spins, with its own PAW files and its own energies of the elements. It then searched each for a lower electronic state, with the spin free and the atoms held. The structures, the band edges, any change in a larger supercell and any hydrogen-like estimate are taken from the first calculation, so those aren't checked.", "levels_above_valence_band": {"(+5/+3)": {"VASP_eV": 0.2, "dft_eV": 0.19, "difference_as_percent_of_the_gap": -0.3}, "(+3/+2)": {"VASP_eV": 0.51, "dft_eV": 0.53, "difference_as_percent_of_the_gap": 0.7}, "(+2/0)": {"VASP_eV": 0.67, "dft_eV": 0.69, "difference_as_percent_of_the_gap": 0.6}, "(0/−1)": {"VASP_eV": 1.34, "dft_eV": 1.35, "difference_as_percent_of_the_gap": 0.5}, "(−1/−2)": {"VASP_eV": 2.33, "dft_eV": 2.33, "difference_as_percent_of_the_gap": 0.0}}, "formation_energy_from_the_elements_in_mid_gap": {"VASP_eV": 5.93, "dft_eV": 5.94, "difference_as_percent": 0.2}, "search_by_charge": {"+5": "It found no state more than 0.05 eV lower.", "+3": "It found no state more than 0.05 eV lower.", "+2": "It found no state more than 0.05 eV lower.", "0": "It found no state more than 0.05 eV lower.", "−1": "It found no state more than 0.05 eV lower.", "−2": "It found no state more than 0.05 eV lower."}}, "g0w0": {"method": "Our DFT code ran G₀W₀ from r²SCAN, without spin–orbit coupling, on the host's own cell, with a k-mesh of 3×3×3, and on the defect's closed shells, with the supercell's 48 sites and one k-point. A closed shell's quasiparticle gives the level with the atoms held, and our own code corrects that for the cell's size, taking its charge as a point. VASP's energy of the relaxation that follows is added where an electron leaves, and subtracted where one arrives. A level that takes several electrons at once is the mean of its steps. These levels weren't converged in the cell's size or checked against measurements, and a d or f level can depend strongly on the functional from which G₀W₀ starts.", "host's_gap_eV": 3.29, "levels": {"(+3/+2)": {"r²SCAN+rVV10's_level_as_percent_of_HSE06's_gap": 19, "G₀W₀'s_level_above_its_valence_band_eV": 0.95, "as_percent_of_its_gap": 29, "steps": [{"from_charge": 3, "to_charge": 2, "G₀W₀'s_level_with_the_atoms_held_eV": 1.89, "r²SCAN+rVV10's_relaxation_energy_eV": 0.75, "change_in_a_larger_supercell_eV": -0.19}]}}}}, "HSE06": {"method": {"name": "HSE06 supercell at one k-point, with the atoms relaxed from where r²SCAN+rVV10 left them after a search in PBEsol, and from the structures that were supplied afterwards, and corrected for its size, with r²SCAN+rVV10's changes of energy in a larger supercell of 96 atoms", "program": "Our DFT code, after the semilocal runs in VASP 6.6.1, with our own scripts for the search, the relaxations and the size correction", "known_error": "As it's run here, against 18 measured levels of s and p elements on a site (13 in Si or Ge), this method was 0.08 eV off on average, or 9% of the gap (36% at worst), and mostly too high, where guessing mid-gap is 32% off. That passed our mark. The tests of the method as it's run here weren't blind: the calculation, and our rules for which values count, were refined after results on those cases had been seen, though nothing was fitted to them."}, "values": {"host_band_gap_eV": 2.75, "stable_charges": [5, 3, 2, 0, -1, -2], "further_charges_may_be_stable": true, "transition_levels": [{"charges": "+5/+3", "above_valence_band_eV": 0.21, "below_conduction_band_eV": 2.54}, {"charges": "+3/+2", "above_valence_band_eV": 0.59, "below_conduction_band_eV": 2.16}, {"charges": "+2/0", "above_valence_band_eV": 0.82, "below_conduction_band_eV": 1.93}, {"charges": "0/-1", "above_valence_band_eV": 1.33, "below_conduction_band_eV": 1.42}, {"charges": "-1/-2", "above_valence_band_eV": 2.28, "below_conduction_band_eV": 0.47}]}}, "DD-RSH-CAM": {"method": {"name": "DD-RSH-CAM supercell at one k-point, with the atoms relaxed from where r²SCAN+rVV10 left them after a search in PBEsol, and from the structures that were supplied afterwards, and corrected for its size, with r²SCAN+rVV10's changes of energy in a larger supercell of 96 atoms", "program": "Our DFT code, after the semilocal runs in VASP 6.6.1, with our own scripts for the search, the relaxations and the size correction", "known_error": "As it's run here, against 16 measured levels of s and p elements on a site (13 in Si or Ge), this method was 0.10 eV off on average, or 10% of the gap (42% at worst), and mostly too high, where guessing mid-gap is 31% off. That passed our mark. It gave no value for 2 more. The tests of the method as it's run here weren't blind: the calculation, and our rules for which values count, were refined after results on those cases had been seen, though nothing was fitted to them."}, "values": {"host_band_gap_eV": 3.36, "stable_charges": [5, 3, 2, 0, -1, -2], "further_charges_may_be_stable": true, "transition_levels": [{"charges": "+5/+3", "above_valence_band_eV": 0.52, "below_conduction_band_eV": 2.84}, {"charges": "+3/+2", "above_valence_band_eV": 0.89, "below_conduction_band_eV": 2.46}, {"charges": "+2/0", "above_valence_band_eV": 1.1, "below_conduction_band_eV": 2.25}, {"charges": "0/-1", "above_valence_band_eV": 1.74, "below_conduction_band_eV": 1.62}, {"charges": "-1/-2", "above_valence_band_eV": 2.66, "below_conduction_band_eV": 0.69}], "capture_of_a_carrier": {"charge_before": -1, "captures": "hole", "zero_phonon_line_eV": 1.74, "relaxation_energy_eV": 0.5, "mean_phonon_energy_meV": 27, "huang_rhys_factor": 18.2, "classical_barrier_to_nonradiative_capture_eV": 0.77, "emission_peak_if_radiative_eV": 1.24, "emission_width_at_300_K_eV": 0.4}}}}, "formation_energy_from_the_elements_in_mid_gap": {"about": "The guest comes from its element at 0 K, and any atom that it replaces returns to its own, so no compound limits their chemical potentials. The Fermi level is in the middle of HSE06's gap, and each method has its own lowest charge there. The elements have r²SCAN's structures and magnetic orders in each method, but for weak moments and moves worth under 0.05 eV, and any change that r²SCAN found in a larger supercell is added in each. Unless it's noted otherwise, the r²SCAN and rev-vdW-DF2 values are VASP's, shifted by our DFT code's difference from it on single points in r²SCAN. The HSE06 value comes from the same code and supercells as its levels, with no dispersion forces. The rev-vdW-DF2 value comes from single points in VASP on r²SCAN's structures and spins, at each charge within 0.5 eV of the lowest in r²SCAN. HSE06's and rev-vdW-DF2's formation energies haven't been checked against measurements.", "r²SCAN+rVV10": {"program": "VASP, shifted towards our DFT code", "charge": -1, "energy_eV": 5.94}, "HSE06": {"program": "our DFT code", "charge": -1, "energy_eV": 6.12, "by_charge_with_fermi_level_at_valence_band_top_eV": {"+5": 3.49, "+3": 3.92, "+2": 4.51, "0": 6.16, "−1": 7.49, "−2": 9.77}}, "rev-vdW-DF2": {"program": "VASP, shifted towards our DFT code", "charge": -1, "energy_eV": 5.51}, "agreement": {"on_the_sign": "they agree", "spread_eV": 0.61, "spread_as_percent_of_the_mean_size": 10}}, "explaining_quantities": {"about": "These are for the first supercell, and the charges that came out stable, except those whose energy is only an estimate. Each functional relaxes from the last one's structure, and stops once it's predicted to gain under 8 meV more (16 in r²SCAN, after its first step), so distances may be a few hundredths of an Å off its own minimum, or still the last one's. One k-point can split bonds that should be equal, by as much as 6% for a soft centre in a narrow gap, and so a splitting of that size doesn't show a real distortion. A guest's move off its site may be false too. Orbitals are Kohn–Sham ones at the supercell's one k-point, which misses the band edges, and count from that functional's own valence-band top with no correction for the cell's charge, so they aren't transition levels. The nearest atoms needn't all be bonded.", "host_band_edges_on_r²SCAN+rVV10's_structure_with_the_mean_potentials_aligned": {"r²SCAN+rVV10": {"valence_band_top_eV": 0.0, "conduction_band_bottom_eV": 2.4}, "HSE06": {"valence_band_top_eV": -0.29, "conduction_band_bottom_eV": 2.46}}, "host_static_permittivity_in_r²SCAN_principal_values": [7.9, 7.9, 7.9], "r²SCAN+rVV10": {"moments_and_shares": "within VASP's atomic spheres", "nearest_atoms_of_the_replaced_atom_Å": {"Mg": [2.78, 2.78, 2.79], "Cd": [2.83]}, "by_charge": {"+5": {"nearest_atoms_Å": {"Te": [2.33, 2.34, 2.34, 2.36]}, "guest_off_its_site_Å": 5.31, "largest_move_of_a_host_atom_Å": 2.94, "the_cell's_moment_μB": 0, "highest_filled_orbital": {"eV": -0.07, "percent_on_the_guest": 0}, "lowest_empty_orbital": {"eV": 2.08, "percent_on_the_guest": 29}}, "+3": {"nearest_atoms_Å": {"Cd": [2.21], "Te": [2.21, 2.24], "Mg": [3.24]}, "guest_off_its_site_Å": 2.89, "largest_move_of_a_host_atom_Å": 1.19, "the_cell's_moment_μB": 0, "highest_filled_orbital": {"eV": 0.01, "percent_on_the_guest": 18}, "lowest_empty_orbital": {"eV": 1.9, "percent_on_the_guest": 52}}, "+2": {"nearest_atoms_Å": {"Te": [2.28, 2.46], "Mg": [2.31, 2.43]}, "guest_off_its_site_Å": 2.15, "largest_move_of_a_host_atom_Å": 1.19, "the_cell's_moment_μB": 1, "moment_on_the_guest_μB": 0.3, "highest_filled_orbital": {"eV": 0.82, "percent_on_the_guest": 50}, "lowest_empty_orbital": {"eV": 2.27, "percent_on_the_guest": 38}}, "0": {"no_atom_moved_in_this_functional": true, "nearest_atoms_Å": {"Cd": [2.39], "Mg": [2.47, 2.47, 2.47]}, "guest_off_its_site_Å": 0.05, "largest_move_of_a_host_atom_Å": 0.39, "the_cell's_moment_μB": 3, "moment_on_the_guest_μB": 0.8, "highest_filled_orbital": {"eV": -0.12, "percent_on_the_guest": 24}, "lowest_empty_orbital": {"eV": 1.14, "percent_on_the_guest": 33}}, "-1": {"no_atom_moved_in_this_functional": true, "nearest_atoms_Å": {"Cd": [2.26], "Mg": [2.32, 2.37, 2.38]}, "guest_off_its_site_Å": 0.08, "largest_move_of_a_host_atom_Å": 0.56, "the_cell's_moment_μB": 2, "moment_on_the_guest_μB": 0.54, "highest_filled_orbital": {"eV": 0.71, "percent_on_the_guest": 34}, "lowest_empty_orbital": {"eV": 1.85, "percent_on_the_guest": 42}}, "-2": {"no_atom_moved_in_this_functional": true, "nearest_atoms_Å": {"Cd": [2.22], "Mg": [2.24, 2.24, 2.25]}, "guest_off_its_site_Å": 0.07, "largest_move_of_a_host_atom_Å": 0.73, "the_cell's_moment_μB": 1, "moment_on_the_guest_μB": 0.28, "highest_filled_orbital": {"eV": 1.37, "percent_on_the_guest": 45}, "lowest_empty_orbital": {"eV": 2.61, "percent_on_the_guest": 39}}}}, "HSE06": {"moments_and_shares": "Hirshfeld's and Voronoi's, in our DFT code", "nearest_atoms_of_the_replaced_atom_Å": {"Mg": [2.78, 2.78, 2.79], "Cd": [2.83]}, "by_charge": {"+5": {"nearest_atoms_Å": {"Te": [2.32, 2.32, 2.33, 2.35]}, "guest_off_its_site_Å": 5.3, "largest_move_of_a_host_atom_Å": 2.94, "the_cell's_moment_μB": 0, "highest_filled_orbital": {"eV": -0.1, "percent_on_the_guest": 0}, "lowest_empty_orbital": {"eV": 2.57, "percent_on_the_guest": 13}}, "+3": {"nearest_atoms_Å": {"Te": [2.2, 2.22], "Cd": [2.21], "Mg": [3.25]}, "guest_off_its_site_Å": 2.89, "largest_move_of_a_host_atom_Å": 1.2, "the_cell's_moment_μB": 0, "highest_filled_orbital": {"eV": -0.03, "percent_on_the_guest": 19}, "lowest_empty_orbital": {"eV": 2.41, "percent_on_the_guest": 49}}, "+2": {"nearest_atoms_Å": {"Te": [2.27, 2.46], "Mg": [2.3, 2.43]}, "guest_off_its_site_Å": 2.12, "largest_move_of_a_host_atom_Å": 1.21, "the_cell's_moment_μB": 1, "moment_on_the_guest_μB": 0.49, "highest_filled_orbital": {"eV": 0.84, "percent_on_the_guest": 44}, "lowest_empty_orbital": {"eV": 2.64, "percent_on_the_guest": 36}}, "0": {"nearest_atoms_Å": {"Cd": [2.41], "Mg": [2.49, 2.49, 2.49]}, "guest_off_its_site_Å": 0.05, "largest_move_of_a_host_atom_Å": 0.38, "the_cell's_moment_μB": 3, "moment_on_the_guest_μB": 1.53, "highest_filled_orbital": {"eV": -0.14, "percent_on_the_guest": 25}, "lowest_empty_orbital": {"eV": 1.64, "percent_on_the_guest": 38}}, "-1": {"nearest_atoms_Å": {"Cd": [2.26], "Mg": [2.33, 2.37, 2.38]}, "guest_off_its_site_Å": 0.09, "largest_move_of_a_host_atom_Å": 0.55, "the_cell's_moment_μB": 2, "moment_on_the_guest_μB": 1.01, "highest_filled_orbital": {"eV": 0.74, "percent_on_the_guest": 37}, "lowest_empty_orbital": {"eV": 2.26, "percent_on_the_guest": 38}}, "-2": {"nearest_atoms_Å": {"Cd": [2.22], "Mg": [2.24, 2.24, 2.25]}, "guest_off_its_site_Å": 0.07, "largest_move_of_a_host_atom_Å": 0.74, "the_cell's_moment_μB": 1, "moment_on_the_guest_μB": 0.5, "highest_filled_orbital": {"eV": 1.32, "percent_on_the_guest": 40}, "lowest_empty_orbital": {"eV": 2.96, "percent_on_the_guest": 37}}}}, "DD-RSH-CAM": {"moments_and_shares": "Hirshfeld's and Voronoi's, in our DFT code", "nearest_atoms_of_the_replaced_atom_Å": {"Mg": [2.78, 2.78, 2.78], "Cd": [2.84]}, "by_charge": {"+5": {"nearest_atoms_Å": {"Te": [2.32, 2.32, 2.32, 2.35]}, "guest_off_its_site_Å": 5.3, "largest_move_of_a_host_atom_Å": 2.94, "the_cell's_moment_μB": 0, "highest_filled_orbital": {"eV": -0.11, "percent_on_the_guest": 0}, "lowest_empty_orbital": {"eV": 3.07, "percent_on_the_guest": 13}}, "+3": {"nearest_atoms_Å": {"Te": [2.2, 2.23], "Cd": [2.22], "Mg": [3.26]}, "guest_off_its_site_Å": 2.88, "largest_move_of_a_host_atom_Å": 1.19, "the_cell's_moment_μB": 0, "highest_filled_orbital": {"eV": -0.03, "percent_on_the_guest": 20}, "lowest_empty_orbital": {"eV": 2.99, "percent_on_the_guest": 48}}, "+2": {"nearest_atoms_Å": {"Te": [2.27, 2.46], "Mg": [2.31, 2.44]}, "guest_off_its_site_Å": 2.11, "largest_move_of_a_host_atom_Å": 1.21, "the_cell's_moment_μB": 1, "moment_on_the_guest_μB": 0.5, "highest_filled_orbital": {"eV": 0.85, "percent_on_the_guest": 44}, "lowest_empty_orbital": {"eV": 3.21, "percent_on_the_guest": 35}}, "0": {"nearest_atoms_Å": {"Cd": [2.43], "Mg": [2.49, 2.49, 2.49]}, "guest_off_its_site_Å": 0.04, "largest_move_of_a_host_atom_Å": 0.38, "the_cell's_moment_μB": 3, "moment_on_the_guest_μB": 1.55, "highest_filled_orbital": {"eV": -0.14, "percent_on_the_guest": 27}, "lowest_empty_orbital": {"eV": 2.27, "percent_on_the_guest": 38}}, "-1": {"nearest_atoms_Å": {"Cd": [2.27], "Mg": [2.33, 2.37, 2.38]}, "guest_off_its_site_Å": 0.08, "largest_move_of_a_host_atom_Å": 0.54, "the_cell's_moment_μB": 2, "moment_on_the_guest_μB": 1.02, "highest_filled_orbital": {"eV": 0.85, "percent_on_the_guest": 38}, "lowest_empty_orbital": {"eV": 2.86, "percent_on_the_guest": 37}}, "-2": {"nearest_atoms_Å": {"Cd": [2.23], "Mg": [2.24, 2.24, 2.25]}, "guest_off_its_site_Å": 0.07, "largest_move_of_a_host_atom_Å": 0.73, "the_cell's_moment_μB": 1, "moment_on_the_guest_μB": 0.51, "highest_filled_orbital": {"eV": 1.41, "percent_on_the_guest": 40}, "lowest_empty_orbital": {"eV": 3.57, "percent_on_the_guest": 36}}}}}, "structure": {"host": {"relaxed_in": "r²SCAN+rVV10", "relaxed_by": "our DFT code", "cell": {"a": 6.458}, "sites": [["Mg", "3c", 0, 0.5, 0.5], ["Cd", "1a", 0, 0, 0], ["Te", "4e", 0.2529, 0.2529, 0.2529]], "starting_structure": "an ordered model of a disordered alloy, made by putting other elements into a structure from the Materials Project or the Crystallography Open Database and relaxing it with the learned potential PET-OMat"}, "defect_in_r²SCAN+rVV10": {"supercell_vectors_Å": [[6.458, -6.458, 6.458], [6.458, -6.458, -6.458], [6.458, 12.917, 0.0]], "the_16_nearest_atoms_from_the_guest_by_charge_Å": {"+5": [["Te", 1.36, -1.4, -1.27], ["Te", -1.36, 1.37, -1.32], ["Te", 1.33, 1.36, 1.36], ["Te", -1.37, -1.31, 1.41], ["Mg", -1.69, 1.69, 1.76], ["Cd", -3.15, -0.04, -3.1], ["Mg", 0.07, 3.15, -3.13], ["Cd", 3.15, 0.01, -3.14], ["Mg", 0.37, -2.71, -3.52], ["Mg", 0.07, -3.19, 3.13], ["Mg", 3.21, 3.12, -0.1], ["Cd", 3.2, -0.08, 3.14], ["Mg", 3.22, -3.14, 0.07], ["Mg", -3.56, -2.78, 0.33], ["Mg", -3.3, 3.38, -0.2], ["Mg", 0.23, 3.44, 3.32]], "+3": [["Cd", 0.11, -2.05, 0.8], ["Te", 1.21, 1.81, -0.37], ["Te", -1.83, 0.0, -1.29], ["Mg", 0.06, 1.3, -2.97], ["Mg", -3.52, 1.2, 0.69], ["Te", -1.83, 2.69, 2.32], ["Mg", 3.8, 1.19, 0.42], ["Te", 1.61, -3.75, -0.89], ["Cd", -0.07, 4.31, 0.87], ["Mg", -0.37, 1.39, 4.21], ["Mg", 3.12, -2.1, -2.49], ["Te", 1.69, -0.48, -4.21], ["Te", -1.53, -3.78, 2.22], ["Mg", -3.15, -2.24, -2.6], ["Mg", -2.75, 3.76, -2.23], ["Te", 5.03, -0.58, -1.17]], "+2": [["Te", 1.04, 1.73, -1.06], ["Mg", 0.0, -2.31, 0.02], ["Mg", -2.32, 0.62, 0.36], ["Te", 1.64, -0.58, 1.74], ["Mg", 3.48, 0.89, 0.22], ["Mg", 0.15, 1.05, 3.49], ["Te", -1.49, 2.68, 2.01], ["Mg", 0.32, 1.15, -3.63], ["Mg", 0.0, 4.1, 0.2], ["Te", 1.72, -3.92, -1.43], ["Te", -1.31, -4.03, 1.73], ["Te", -4.46, -0.73, 1.62], ["Cd", 3.29, -2.17, -2.92], ["Te", -4.33, 2.18, -1.35], ["Cd", -2.97, -2.39, 3.32], ["Te", -1.3, -0.8, 4.97]], "0": [["Cd", -1.38, -1.37, -1.39], ["Mg", -1.44, 1.43, 1.41], ["Mg", 1.44, -1.43, 1.41], ["Mg", 1.44, 1.42, -1.43], ["Te", 0.02, 3.14, 3.13], ["Te", 3.16, 0.0, 3.13], ["Te", 3.16, 3.15, 0.01], ["Te", 0.04, -3.17, 3.14], ["Te", 0.03, -3.16, -3.16], ["Te", 0.05, 3.15, -3.18], ["Te", -3.17, -3.16, 0.02], ["Te", -3.17, 0.03, -3.16], ["Te", -3.19, 0.05, 3.15], ["Te", 3.16, 0.03, -3.18], ["Te", 3.16, -3.21, 0.05], ["Te", -3.19, 3.18, 0.04]], "-1": [["Cd", -1.42, -1.36, -1.11], ["Mg", 1.42, 1.4, -1.19], ["Mg", 1.4, -1.31, 1.39], ["Mg", -1.36, 1.37, 1.39], ["Te", 0.04, 3.09, -3.09], ["Te", 3.1, 0.03, -3.1], ["Te", -0.08, -3.18, -3.1], ["Te", 0.05, -3.14, 3.16], ["Te", -3.21, -0.05, -3.11], ["Te", -0.02, 3.13, 3.2], ["Te", 3.13, -3.22, 0.12], ["Te", -3.18, 0.06, 3.17], ["Te", 3.15, -0.01, 3.22], ["Te", -3.23, 3.13, 0.12], ["Te", 3.19, 3.2, 0.08], ["Te", -3.28, -3.26, 0.05]], "-2": [["Cd", -1.31, -1.44, -1.07], ["Mg", -1.39, 1.37, 1.09], ["Mg", 1.39, 1.28, -1.19], ["Mg", 1.42, -1.41, 1.03], ["Te", -0.03, 3.07, 3.06], ["Te", 3.15, -0.13, 3.03], ["Te", -3.18, 0.02, 3.02], ["Te", 0.07, 3.01, -3.19], ["Te", 0.09, -3.22, 3.0], ["Te", 3.11, -0.01, -3.2], ["Te", -3.16, -0.14, -3.19], ["Te", 3.22, 3.14, -0.03], ["Te", -0.08, -3.25, -3.21], ["Te", -3.33, 3.15, -0.03], ["Te", 3.22, -3.36, -0.03], ["Te", -3.28, -3.36, -0.05]]}}}, "notes": {"on all the methods": ["Charges from +5 to −3 were calculated, in a supercell of 48 atoms whose images lie 11.2 Å apart. There, at one mean-value k-point, away from Γ, VASP relaxed 157 defect structures with PBEsol, and then, with r²SCAN+rVV10, the best at each charge that the defect held. A relaxation stops, often at its first step in the second functional, once it is predicted to gain under 4 meV more in the first or 8 meV in the second (16 after its first step), and that gain is counted. One that runs out of steps may have up to 50 meV left. The size correction (after Kumagai and Oba) uses a static permittivity of 7.9. Of the structures in PBEsol, 84 began from random distortions, at charges of +5, +4, +3, +2, +1, 0, −1, −2 and −3, and eleven of these came to no usable end. Where PBEsol left other forms near the best there, the lowest few were relaxed in r²SCAN+rVV10 too. Last, 19 in PBEsol began from the best structure of a nearby charge. That stage found no clearly lower state that is counted. Since the first supercell's size can decide between close structures, seven more of them, at charges of +4, +3 and +2, were relaxed in r²SCAN+rVV10 in a larger one too. So were three that came of relaxing a winner's structure at a nearby charge in the first supercell, at charges of +4, +3 and +1. For the charge +2 such a structure lies 0.17 eV (6% of HSE06's gap) below the earlier choice there, and about level with it in the first supercell. It takes that one's place in both cells. For the charge +1 such a structure lies 0.14 eV (5% of HSE06's gap) below the earlier choice there, and 0.16 eV below it in the first supercell. It began from a structure that had won at +2, and takes the earlier one's place in both cells. Unless it was supplied later, a structure that was replaced didn't go on to the hybrids, in which it could be the lower. After all that, one more structure was supplied, since earlier runs suggested a lower state or a further stable charge. At +5 there was one that this study's own search had found and set aside, since atoms that it pushes outwards end in the far half of the first supercell. That one was relaxed in r²SCAN+rVV10 in the first supercell and, if it was sound there, in the larger one, which decides. That lowered r²SCAN+rVV10's own state by 0.46 eV at +5. A form that had been set aside was also relaxed in PBEsol at any nearby charges that the defect held, and was supplied there only if it then seemed likely to win. At +5 one Mg that has left its site ends 7.1 Å from the defect's centre in the first supercell. Such a form may be two defects that would part further in a crystal, and the size correction takes its charge as one point, so its energy is less sure than usual.", "At a charge of +2 and +3 it has moved so far that it is really an interstitial beside a vacancy.", "Only the nearest neighbours are listed, so longer bonds may be left out.", "Every value leaves out spin–orbit coupling, which in r²SCAN+rVV10 narrows the host's gap by 0.26 eV (11%).", "The host was relaxed with its symmetry kept. On a coarser k-mesh that both codes took, VASP's gap with the supercell's PAW files differs from our DFT code's in HSE06 by −0.081 eV (−3.0%), and in DD-RSH-CAM by −0.085 eV (−2.5%). The conduction-band bottom is set by our DFT code's gap, so depths below it from VASP's cells would change by as much against VASP's own.", "DD-RSH-CAM's share of exact exchange comes from the electronic permittivity in r²SCAN, and wasn't made self-consistent. Fitted to the screening in the random-phase approximation on r²SCAN's bands, its inverse range is 1.11 Å⁻¹.", "The search can still miss a lower structure. In 91 settled defects of a random sample, twelve further random starting structures at each charge that they held lowered the least energy at some Fermi level by over 0.1 eV in 11, in r²SCAN's first supercell. The median of those falls was 0.4 eV (17% of the gap), and the largest 1.9 eV. Counting unstable charges too, 27 of 424 states fell by over 0.1 eV. This record's values include no such further random structures.", "To scale any error here, 0.1 eV is 3.6% of this crystal's gap in HSE06. The tests and other runs of ours that the methods' notes cite mostly used earlier builds of the programs."], "on r²SCAN+rVV10": ["Aligned by the mean electrostatic potential, HSE06's valence-band top lies 0.29 eV below r²SCAN+rVV10's, and its conduction-band bottom 0.06 eV above r²SCAN+rVV10's, whose gap is 2.40 eV with the supercell's settings. Unless it is said below, a deep level stays put while those edges move, so its depth changes by that edge's shift.", "With r²SCAN+rVV10, VASP also relaxed the states that are stable or nearly so in a larger supercell, of 96 atoms whose images lie 15.8 Å apart, and corrected them likewise. That changed their energies by +1.17 eV at +5, −0.10 eV at +4, +0.23 eV at +3, +0.04 eV at +2, +0.06 eV at +1, −0.01 eV at 0, −0.04 eV at −1 and −0.04 eV at −2. The results include those changes, while the structures and the relaxation that follows a capture are the first cell's. Any other charge takes the change of the nearest one that was repeated, or of that one's earlier structure where the larger cell chose another. Counting from the valence-band top, and with the structures that the larger cell chose, the first cell alone gave (+5/+3) at 0.67 eV; (+3/+2) at 0.70 eV; (+2/0) at 0.70 eV; (0/−1) at 1.36 eV; (−1/−2) at 2.33 eV. A still larger cell might move (+5/+3) and (+3/+2) by up to as much again, either way.", "The level (+5/+3) takes more than one electron at once (negative U), and there the charge +4 lies 0.19 eV higher. The level (+2/0) takes more than one electron at once, but there the charge +1 lies 0.07 eV higher, so near that a negative U isn't shown.", "At a charge of −2, with one unpaired electron and 63% of the atoms' spin on one B, it has 1 Cd at 2.22 Å and 3 Mg at 2.24 Å, where Te had 3 Mg at 2.79 Å and 1 Cd at 2.83 Å, and one Cd atom has moved 0.7 Å towards the defect's site. At a charge of −1, with two unpaired electrons and 64% of the atoms' spin on one B, it has 1 Cd at 2.26 Å and 3 Mg at 2.32 to 2.38 Å, where Te had 3 Mg at 2.79 Å and 1 Cd at 2.83 Å. At a charge of 0, with three unpaired electrons and 61% of the atoms' spin on one B, it has 1 Cd at 2.39 Å and 3 Mg at 2.47 Å, where Te had 3 Mg at 2.79 Å and 1 Cd at 2.83 Å. At a charge of +2, with one unpaired electron and 69% of the atoms' spin on one B, it has 2 Te at 2.28 to 2.46 Å and 2 Mg at 2.31 to 2.43 Å, where Te had 3 Mg at 2.79 Å and 1 Cd at 2.83 Å (of which 1 Mg is now 3.82 Å away and 1 Cd is now 5.64 Å away), and lies 2.2 Å off the site, and one Te atom has moved 1.2 Å towards the defect's site. At a charge of +3, it has 1 Cd at 2.21 Å and 2 Te at 2.21 to 2.24 Å, where Te had 3 Mg at 2.79 Å and 1 Cd at 2.83 Å (of which 3 Mg are now 4.01 to 5.16 Å away), and lies 2.9 Å off the site, and one Te atom has moved 1.2 Å towards the defect's site.", "These energies put the crystal 1 meV per atom above its competing phases of other formulas, which is within the functional's error, so it is taken as level with them, which narrows the chemical potentials' range or fixes them.", "Of that relaxation, 0.09 eV is the correction for the cell's size, mostly for the ions' polarisation beyond it. The motion and its forces are only those within the cell. By the forces that set off that motion, the phonons' mean energy is 27 meV, and so the Huang–Rhys factor is 14. That makes the band 0.23 eV wide at half its height in the cold, and 0.34 eV at 300 K. The two states' parabolas cross 0.76 eV up, which is the classical barrier to capture without light. Any error in HSE06's gap passes into these energies. Stiff modes rule the phonons' mean energy, so the Huang–Rhys factor is a lower bound. In our tests of an earlier version of this method in GaN, emission peaks were 0.15 to 0.9 eV too low, or 4 to 26% of its gap.", "At a charge of +5, +3 and +1 at least one starting structure didn't settle, or moved atoms too far out for this cell, and is left out. That near the valence-band top, and at so high a charge, (+5/+3) may not lie in the gap at all, given the error of the correction for the cell's size. At a charge of +5 the correction for the cell's size is 2.1 eV. It takes the charge as a point, and hasn't been tested here at so high a charge, so what rests on that state is less sure than usual.", "The size correction reaches 2.3 eV in the first supercell, so the energy at a charge of +5, +4 and −3 is less sure. The level (+5/+3) lies inside r²SCAN's own valence band, and would leave the gap if it moved with that edge to HSE06's. Its structure at a charge of +5 isn't described here, and may differ by bonds that are broken or made. HSE06 often makes so wide a gap too narrow, by a few tenths of an eV or, in the widest, by over 2 eV, so levels may lie further from one edge or both than is given, and one just inside the true gap may be missed. The edges' error also passes into the formation energies of charged states, and of those with a shallow or localised carrier.", "The chemical potentials rest on energies at 0 K in r²SCAN+rVV10, by our DFT code, of the elements, the host and any competing phases, each relaxed within its symmetry and searched for lower magnetic states in small cells. Those phases were picked from lists of known and predicted crystals by earlier calculations and learned potentials' estimates, so one may have been missed. Unmeasured cells that seem to be only the host with a little of the guest weren't counted."], "on HSE06": ["Our DFT code then relaxed the perfect cell and ten of the defect's structures in HSE06, on the same lattice but without dispersion forces. The perfect cell's atoms hardly moved. The valence-band top and the gap of 2.75 eV are HSE06's by our DFT code for the crystal's own cell, whose atoms were relaxed likewise, but on a k-mesh and with its symmetry kept. That hardly changed the gap.", "At each structure's end our DFT code searched for a lower electronic state, with the net spin free. The atoms were held in that search, so it can miss a state that is lower only once they have moved. For the states that count it found none more than 0.03 eV lower.", "Last, this hybrid relaxed the defect straight from each supplied structure. At +5 that gave the state that counts, whose gain on relaxing is from there.", "With r²SCAN+rVV10, VASP also relaxed the states that are stable or nearly so in a larger supercell, of 96 atoms whose images lie 15.8 Å apart, and corrected them likewise. That changed their energies by +1.17 eV at +5, −0.10 eV at +4, +0.23 eV at +3, +0.04 eV at +2, +0.06 eV at +1, −0.01 eV at 0, −0.04 eV at −1 and −0.04 eV at −2. HSE06 wasn't run in that cell, and its energies at those charges are given the same changes. A still larger cell might move a level by up to as much again, either way. Any other charge takes the change of the nearest one that was repeated, or of that one's earlier structure where the larger cell chose another.", "As the Fermi level rises through the gap, the defect's charge goes from +5 to +3, then +2, then 0, then −1, then −2. (+5/+3) lies 0.21 eV above the valence-band top and 2.54 eV below the conduction-band bottom. It takes more than one electron at once (negative U), and there the charge +4 lies 0.15 eV higher. (+3/+2) lies 0.59 eV above the valence-band top and 2.16 eV below the conduction-band bottom. (+2/0) lies 0.82 eV above the valence-band top and 1.93 eV below the conduction-band bottom.", "Counting from the valence-band top, the study from r²SCAN+rVV10's energies, in the same gap, has (+5/+3) at 0.20 eV; (+3/+2) at 0.51 eV; (+2/0) at 0.67 eV; (0/−1) at 1.34 eV; (−1/−2) at 2.33 eV.", "At a charge of −2, with one unpaired electron and 49% of the atoms' spin on one B, it has 1 Cd at 2.22 Å and 3 Mg at 2.24 Å, where Te had 3 Mg at 2.79 Å and 1 Cd at 2.83 Å, and one Cd atom has moved 0.7 Å towards the defect's site. At a charge of −1, with two unpaired electrons and 50% of the atoms' spin on one B, it has 1 Cd at 2.26 Å and 3 Mg at 2.33 to 2.38 Å, where Te had 3 Mg at 2.79 Å and 1 Cd at 2.83 Å. At a charge of 0, with three unpaired electrons and 51% of the atoms' spin on one B, it has 1 Cd at 2.41 Å and 3 Mg at 2.49 Å, where Te had 3 Mg at 2.79 Å and 1 Cd at 2.83 Å. At a charge of +2, with one unpaired electron and 50% of the atoms' spin on one B, it has 2 Te at 2.27 to 2.46 Å and 2 Mg at 2.30 to 2.43 Å, where Te had 3 Mg at 2.79 Å and 1 Cd at 2.83 Å (of which 1 Mg is now 3.83 Å away and 1 Cd is now 5.61 Å away), and lies 2.1 Å off the site, and one Te atom has moved 1.2 Å towards the defect's site. At a charge of +3, it has 2 Te at 2.21 Å and 1 Cd at 2.21 Å, where Te had 3 Mg at 2.79 Å and 1 Cd at 2.83 Å (of which 3 Mg are now 4.00 to 5.18 Å away), and lies 2.9 Å off the site, and one Te atom has moved 1.2 Å towards the defect's site.", "The defect's own relaxation in HSE06 gained 0.01 eV at +5, 0.02 eV at +4, 0.01 eV at +3, 0.01 eV at +2, 0.01 eV at +1, 0.01 eV at 0, 0.01 eV at −1, 0.01 eV at −2 and 0.01 eV at −3.", "Of that relaxation, 0.09 eV is the correction for the cell's size, mostly for the ions' polarisation beyond it. The motion and its forces are only those within the cell. By the forces that set off that motion, the phonons' mean energy is 27 meV, and so the Huang–Rhys factor is 15. That makes the band 0.25 eV wide at half its height in the cold, and 0.36 eV at 300 K. The two states' parabolas cross 0.64 eV up, which is the classical barrier to capture without light. Any error in HSE06's gap passes into these energies. Stiff modes rule the phonons' mean energy, so the Huang–Rhys factor is a lower bound. This hybrid's light, as it's calculated here, wasn't checked against measurement.", "At a charge of +5, +3 and +1 at least one starting structure didn't settle, or moved atoms too far out for this cell, and is left out. That near the valence-band top, and at so high a charge, (+5/+3) may not lie in the gap at all, given the error of the correction for the cell's size. At a charge of +5 the correction for the cell's size is 3.4 eV. It takes the charge as a point, and hasn't been tested here at so high a charge, so what rests on that state is less sure than usual.", "HSE06 often makes so wide a gap too narrow, by a few tenths of an eV or, in the widest, by over 2 eV, so levels may lie further from one edge or both than is given, and one just inside the true gap may be missed."], "on DD-RSH-CAM": ["Our DFT code then relaxed the perfect cell and ten of the defect's structures in DD-RSH-CAM, on the same lattice but without dispersion forces. The perfect cell's atoms moved by up to 0.01 Å, which gained 0.00 eV, and the defect's structures were given the same moves beforehand. The valence-band top and the gap of 3.36 eV are DD-RSH-CAM's by our DFT code for the crystal's own cell, whose atoms were relaxed likewise, but on a k-mesh and with its symmetry kept. That narrowed the gap by 0.01 eV. DD-RSH-CAM's share of exact exchange falls from 100% at short range to 18% at long range, which is the inverse of the crystal's electronic permittivity, and is half way between at 0.4 Å.", "At each structure's end our DFT code searched for a lower electronic state, with the net spin free. The atoms were held in that search, so it can miss a state that is lower only once they have moved. For the states that count it found none more than 0.03 eV lower.", "Last, this hybrid relaxed the defect straight from each supplied structure. At +5 that gave the state that counts, whose gain on relaxing is from there.", "With r²SCAN+rVV10, VASP also relaxed the states that are stable or nearly so in a larger supercell, of 96 atoms whose images lie 15.8 Å apart, and corrected them likewise. That changed their energies by +1.17 eV at +5, −0.10 eV at +4, +0.23 eV at +3, +0.04 eV at +2, +0.06 eV at +1, −0.01 eV at 0, −0.04 eV at −1 and −0.04 eV at −2. DD-RSH-CAM wasn't run in that cell, and its energies at those charges are given the same changes. A still larger cell might move a level by up to as much again, either way. Any other charge takes the change of the nearest one that was repeated, or of that one's earlier structure where the larger cell chose another.", "As the Fermi level rises through the gap, the defect's charge goes from +5 to +3, then +2, then 0, then −1, then −2. (+5/+3) lies 0.52 eV above the valence-band top and 2.84 eV below the conduction-band bottom. It takes more than one electron at once (negative U), and there the charge +4 lies 0.15 eV higher. (+3/+2) lies 0.89 eV above the valence-band top and 2.46 eV below the conduction-band bottom. (+2/0) lies 1.10 eV above the valence-band top and 2.25 eV below the conduction-band bottom. It takes more than one electron at once, but there the charge +1 lies 0.06 eV higher, so near that a negative U isn't shown. (0/−1) lies 1.74 eV above the valence-band top and 1.62 eV below the conduction-band bottom. (−1/−2) lies 2.66 eV above the valence-band top and 0.69 eV below the conduction-band bottom.", "Counting from the valence-band top, the study from r²SCAN+rVV10's energies, in HSE06's gap of 2.8 eV, has (+5/+3) at 0.20 eV; (+3/+2) at 0.51 eV; (+2/0) at 0.67 eV; (0/−1) at 1.34 eV; (−1/−2) at 2.33 eV.", "At a charge of −2, with one unpaired electron and 50% of the atoms' spin on one B, it has 1 Cd at 2.23 Å and 3 Mg at 2.24 Å, where Te had 3 Mg at 2.78 Å and 1 Cd at 2.83 Å, and one Cd atom has moved 0.7 Å towards the defect's site. At a charge of −1, with two unpaired electrons and 51% of the atoms' spin on one B, it has 1 Cd at 2.27 Å and 3 Mg at 2.33 to 2.38 Å, where Te had 3 Mg at 2.78 Å and 1 Cd at 2.83 Å. At a charge of 0, with three unpaired electrons and 52% of the atoms' spin on one B, it has 1 Cd at 2.43 Å and 3 Mg at 2.49 Å, where Te had 3 Mg at 2.78 Å and 1 Cd at 2.83 Å. At a charge of +2, with one unpaired electron and 50% of the atoms' spin on one B, it has 2 Te at 2.27 to 2.46 Å and 2 Mg at 2.31 to 2.44 Å, where Te had 3 Mg at 2.78 Å and 1 Cd at 2.83 Å (of which 1 Mg is now 3.83 Å away and 1 Cd is now 5.60 Å away), and lies 2.1 Å off the site, and one Te atom has moved 1.2 Å towards the defect's site. At a charge of +3, it has 2 Te at 2.20 to 2.23 Å and 1 Cd at 2.22 Å, where Te had 3 Mg at 2.78 Å and 1 Cd at 2.83 Å (of which 3 Mg are now 3.99 to 5.18 Å away), and lies 2.9 Å off the site, and one Te atom has moved 1.2 Å towards the defect's site.", "The defect's own relaxation in DD-RSH-CAM gained 0.02 eV at +5, 0.01 eV at +4, 0.02 eV at +3, 0.01 eV at +2, 0.02 eV at +1, 0.02 eV at 0, 0.01 eV at −1, 0.01 eV at −2 and 0.01 eV at −3.", "At a charge of −1 the defect can capture a hole from the valence-band top, which frees 1.74 eV. The atoms then move, by 4.0 amu^½ Å in mass-weighted distance, and give 0.50 eV to phonons, so the emission peaks at 1.24 eV. Of that relaxation, 0.09 eV is the correction for the cell's size, mostly for the ions' polarisation beyond it. The motion and its forces are only those within the cell. By the forces that set off that motion, the phonons' mean energy is 27 meV, and so the Huang–Rhys factor is 18. That makes the band 0.28 eV wide at half its height in the cold, and 0.40 eV at 300 K. The two states' parabolas cross 0.77 eV up, which is the classical barrier to capture without light. Any error in DD-RSH-CAM's gap passes into these energies. Stiff modes rule the phonons' mean energy, so the Huang–Rhys factor is a lower bound. This hybrid's light, as it's calculated here, wasn't checked against measurement.", "At a charge of +5, +3 and +1 at least one starting structure didn't settle, or moved atoms too far out for this cell, and is left out. At a charge of +5 the correction for the cell's size is 3.4 eV. It takes the charge as a point, and hasn't been tested here at so high a charge, so what rests on that state is less sure than usual."]}, "run_times": ["HSE06 single point, with a search for lower states, in our DFT code, 2 runs (48 atoms): 412 to 553 s each on 8 vCPUs (Intel Xeon).", "HSE06 relaxation, with a search for lower states, in our DFT code, 11 runs (48 atoms): 159 to 1,408 s each on 8 vCPUs (AMD EPYC, Intel Xeon).", "HSE06 band edges of the host in our DFT code (8 atoms): 6 s on 16 vCPUs (AMD EPYC).", "HSE06 relaxation of the host's own cell in our DFT code (8 atoms): 12 s on 8 vCPUs (Intel Xeon).", "HSE06 band edges of the host in our DFT code (8 atoms): 13 s on 8 vCPUs (Intel Xeon).", "DD-RSH-CAM single point, with a search for lower states, in our DFT code, 2 runs (48 atoms): 640 to 764 s each on 8 vCPUs (Intel Xeon).", "DD-RSH-CAM relaxation, with a search for lower states, in our DFT code, 11 runs (48 atoms): 339 to 1,965 s each on 8 vCPUs (AMD EPYC, Intel Xeon).", "DD-RSH-CAM band edges of the host in our DFT code (8 atoms): 9 s on 16 vCPUs (AMD EPYC).", "DD-RSH-CAM relaxation of the host's own cell in our DFT code (8 atoms): 51 s on 8 vCPUs (Intel Xeon).", "DD-RSH-CAM band edges of the host in our DFT code (8 atoms): 52 s on 8 vCPUs (Intel Xeon).", "HSE06 single point of a reference in our DFT code, 2 runs (3 to 12 atoms): 18 to 22 s each on 8 vCPUs (AMD EPYC).", "r²SCAN+rVV10 single point, with a search for lower states, in our DFT code, 7 runs (48 atoms): 35 to 178 s each on 8 vCPUs (AMD EPYC, Intel Xeon).", "r²SCAN+rVV10 single point of a reference in our DFT code, 2 runs (3 to 12 atoms): 4 to 12 s each on 8 vCPUs (AMD EPYC).", "G₀W₀ of the host in our DFT code (8 atoms): 9 s on 16 vCPUs (AMD EPYC).", "G₀W₀ of a doped supercell in our DFT code (48 atoms): 180 s on 16 vCPUs (Intel Xeon)."]}